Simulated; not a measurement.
{"formula": "BaSrMgSi2O7", "space_group": "P2_1", "property": "point defect", "of": {"defect": "Mg vacancy"}, "method": {"name": "r²SCAN supercell at one k-point, searched from several starting structures in PBEsol, corrected for its size, and set against HSE06's band edges", "program": "VASP 6.6.1, with our DFT code for the band edges and the permittivity, and pydefect 0.10.1 for the correction"}, "notes": ["Charges from +4 to −2 were calculated, in a supercell of 48 atoms whose images lie 9.6 Å apart. There, at one mean-value k-point, away from Γ, VASP relaxed 51 defect structures with PBEsol, and then, with r²SCAN, the best at each charge that the defect held. A relaxation stops, often at its first step in the second functional, once it is predicted to gain under 4 meV more in the first or 8 meV in the second, and that gain is counted. One that runs out of steps may have up to 50 meV left. The size correction (after Kumagai and Oba) uses a static permittivity of 7.1 to 8.4 by axis.", "Each charge's spin was chosen at a k-point that splits degenerate levels, and in PBEsol unless another came close there, so a higher one may be the true one. Only the nearest neighbours are listed, so longer bonds may be left out.", "The remaining notes are on the crystal's structure and ground state.", "The gap in r²SCAN is typically 20 to 30% too narrow, by our tests."], "caution": "Some of these results are doubtful; see the notes after them.", "values": {"stable_charges": null, "transition_levels": null, "formation_energy_with_fermi_level_at_valence_band_top_eV": null, "formation_energy_with_fermi_level_in_mid_gap_eV": null}, "structure": {"cell": {"a": 5.275, "b": 8.122, "c": 8.126, "beta": 90.91}, "sites": [["Ba", "2a", 0.0131, 0, 0.0881], ["Sr", "2a", 0.0042, 0.6662, 0.4162], ["Mg", "2a", 0.4979, 0.8335, 0.747], ["Si", "2a", 0.4446, 0.4708, 0.6016], ["Si", "2a", 0.4562, 0.1952, 0.8767], ["O", "2a", 0.2397, 0.6911, 0.1273], ["O", "2a", 0.2513, 0.9727, 0.4045], ["O", "2a", 0.2953, 0.4111, 0.4347], ["O", "2a", 0.3109, 0.0274, 0.8189], ["O", "2a", 0.3122, 0.642, 0.6613], ["O", "2a", 0.3357, 0.2551, 0.0503], ["O", "2a", 0.3492, 0.3333, 0.7404]], "relaxed_in": "r²SCAN", "starting_structure": "a calculated one from the Materials Project"}, "ground_state": {"method": "r²SCAN", "program": "our DFT code", "energy_above_hull_meV_per_atom": 1, "magnetic_order": "none"}, "notes_on_the_results": {"notes": ["The band edges are HSE06's, by our DFT code, 6.3 eV apart. Aligned by the mean electrostatic potential, HSE06's valence-band top lies 0.81 eV below r²SCAN's, and its conduction-band bottom 0.27 eV above r²SCAN's, whose gap is 5.22 eV with the supercell's settings. Unless it is said below, a deep level stays put while those edges move, so its depth changes by that edge's shift.", "The defect's levels aren't settled, since at a charge of +2 the whole cell rearranged. Started from the same rearrangement, the perfect supercell gains nothing that matters in PBEsol, so the rearrangement is the defect's own, and reaches too far for this cell.", "The study goes on without counting those runs of the defect, so none of the numbers below is settled. As the Fermi level rises through the gap, the defect's charge goes from +2 to 0, then −1, then −2. (+2/0) isn't settled: at a charge of +1, its electron might trap itself in so polar a crystal, and no distortion that would trap it was calculated. Whatever that state's energy, the charges +2 and 0 cross 0.77 eV above the valence-band top and 5.53 eV below the conduction-band bottom. The charge of 0 may not be stable at all, since the state at a charge of +1 may lie lower. (0/−1) isn't settled: it comes out 1.23 eV above the valence-band top and 5.06 eV below the conduction-band bottom, but would move towards the trapped hole's level by as much as that one is too deep. The crossing (0/−2) doesn't depend on that, and lies 2.07 eV above the valence-band top. (−1/−2) lies 2.90 eV above the valence-band top and 3.40 eV below the conduction-band bottom: its hole traps itself on a single O (one with 1 Si and 2 Sr neighbours). That comes from the closed shell's own orbital, counted from the band edge, which avoids the self-interaction that spreads such a carrier. This level moves with that edge, so HSE06's shift is no part of its depth.", "At a charge of −2, its 4 nearest O (at first 1.96 Å away) move about 0.2 Å outwards. At a charge of 0, its 4 nearest O (at first 1.96 Å away) move by up to 0.2 Å outwards and 0.3 Å inwards, and two O have formed a bond of 1.49 Å. At a charge of +2, one O atom nearby moves 1.2 Å, and then has 1 O at 1.51 Å and 1 Si at 1.76 Å, while 3 other O atoms move 0.7 to 0.9 Å, and 4 atoms have between them formed 2 O–O bonds of 1.51 Å. At a charge of −1 the defect has the trapped hole. 84% of its orbital is on one O. The O's bond to Si, of 1.60 Å, lengthens by 0.08 Å, and its 2 bonds to Sr, of 2.46 to 2.52 Å, lengthen by between 0.17 and 0.32 Å. The O moves 0.20 Å relative to those neighbours.", "Formation energy, not settled: 2.75 eV with the Fermi level in mid-gap (3.37 eV at the valence-band top and −3.55 eV at the conduction-band bottom), under the conditions of growth that favour the defect most, with a chemical potential, counted from the element at 0 K, of −5.12 eV for Mg, in equilibrium with O₂ gas at 1000 K and 1 bar, solid Ba₂MgSi₂O₇ from the Materials Project and solid BaSiO₃ from the Materials Project. Under the conditions that favour it least, it costs 3.87 eV more. Where the energy is below zero, the defect would form until it had moved the Fermi level. These energies put the crystal 1 meV per atom above its competing phases of other formulas, which is within the functional's error, so it is taken as level with them, which narrows the chemical potentials' range or fixes them.", "At a charge of −1 the defect can capture an electron from the conduction-band bottom, which frees 3.40 eV. Its luminescence isn't settled, since its levels aren't, so these numbers are only for information. The atoms then move, by 3.4 amu^½ Å in mass-weighted distance, and give 1.30 eV to phonons, so the emission peaks at 2.10 eV. Of that relaxation, 0.46 eV is the correction for the cell's size, mostly for the ions' polarisation beyond it. The motion and its forces are only those within the cell. By the forces that set off that motion, the phonons' mean energy is 75 meV, and so the Huang–Rhys factor is 17. That makes the band 0.73 eV wide at half its height in the cold, and 0.78 eV at 300 K. The two states' parabolas cross 0.84 eV up, which is the classical barrier to capture without light. Any error in HSE06's gap passes into these energies.", "At a charge of +2 and 0 at least one starting structure didn't settle, or rearranged the whole cell, and is left out. At a charge of 0 or above, the vacancy's holes can bond the anions around it in many ways. So further starting structures brought those anions together, or moved one towards the empty site. The most promising new structures, if any, were also relaxed in r²SCAN, and count where it finds them clearly lower. A still lower one isn't ruled out. The spin isn't settled, since with two unpaired electrons the charge of +2 lies only about 0.12 eV higher than with none.", "These further numbers aren't settled. Another state at a charge of +2 isn't counted, since the whole cell rearranged. A state at a charge of +1 isn't counted, since this method can't put a further, loosely held hole on the same footing as the trapped first one. If they are counted, then by r²SCAN's own states, at +3, +2, +1, 0, −1 and −2, without the trapped one, (+2/0) lies 1.24 eV above the valence-band top, and the metastable (+2/+1) lies 1.36 eV above the valence-band top."], "on_the_method": {"known_error": "This sort of defect wasn't checked systematically, but donors' levels deeper than 0.1 eV were 0.4 eV from measured ones on average, and anion vacancies' 0.6 eV; formation energies were 0.5 eV off for Schottky and Frenkel pairs, nearly all in halides, and a like calculation of neutral oxygen vacancies was 0.8 eV off."}}, "run_times": {"this_property": ["Our DFT code, r²SCAN single point (24 atoms, 24 k-points): 21 s on 4 vCPUs (Intel Xeon).", "Our DFT code, HSE06 single point (24 atoms, 16 k-points): 82 s on 16 vCPUs (Intel Xeon).", "Our DFT code, r²SCAN single point with band energies (24 atoms, 54 k-points, bands at 4 k-points): 32 s on 4 vCPUs (Intel Xeon).", "Our DFT code, r²SCAN DFPT Γ-point phonons, permittivity and Born charges with their ground state (24 atoms, 24 k-points, further k-points of its own for the field's response): 59 s on 16 vCPUs (AMD EPYC).", "pydefect, finite-size charge corrections, 53 runs: 2 to 4 s each on 4 vCPUs, summing to 2.0 min.", "Its runs, timed or not, include those on the perfect crystal, and any on an element, but not those behind its hull of competing phases."]}}